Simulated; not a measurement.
{"formula": "BaCaZrSnO6", "space_group": "F-43m", "property": "refractive index and optical absorption", "method": {"name": "r²SCAN by independent particles, moved to HSE06's gap, without excitons, local fields, phonons or spin–orbit coupling", "program": "dft", "known_error": "In our tests on 54 crystals with direct gaps over 1.2 eV, it missed the refractive index measured below the gap by 3% on average, while Abbe numbers were about a quarter too high, and absorption near the edge was often only half the measured."}, "notes": ["The remaining notes are on the crystal's structure and ground state.", "The gap in r²SCAN is typically 20 to 30% too narrow, by our tests."], "values": {"refractive_index_at_long_wavelengths": 1.97, "electronic_permittivity": 3.88, "refractive_index_at_589_nm": 2.01, "abbe_number": 39, "onset_of_direct_absorption_at_1_per_μm_eV": 5.96, "onset_above_band_gap_eV": 0.32, "onset_of_direct_absorption_at_10_per_μm_eV": 6.35, "direct_absorption_at_589_nm_per_μm": 0, "efficiency_of_an_ideal_solar_cell_0.5_μm_thick_by_direct_absorption_percent": 0.0}, "structure": {"cell": {"a": 8.233}, "sites": [["Ba", "4a", 0, 0, 0], ["Ca", "4b", 0.5, 0.5, 0.5], ["Zr", "4c", 0.25, 0.25, 0.25], ["Sn", "4d", 0.75, 0.75, 0.75], ["O", "24g", 0.5018, 0.25, 0.25]], "relaxed_in": "r²SCAN", "starting_structure": "a calculated one from the Alexandria database"}, "ground_state": {"method": "r²SCAN", "program": "dft", "energy_above_hull_meV_per_atom": 93, "magnetic_order": "none"}, "notes_on_the_results": {"notes": ["Every transition is moved up by 0.82 eV, which makes the least direct gap 5.65 eV, as in HSE06. That is also its band gap.", "The transition across r²SCAN's least direct gap, at Γ, is forbidden or nearly so: its Kane energy 2|p|²/m is under 0.01 eV. The first transition at that point whose mean Kane energy is 1 eV or more lies 0.60 eV higher.", "Direct absorption that is under 1 per μm, but can still matter in a thick piece, begins at the least direct gap of 5.65 eV.", "Up to 13 eV, the mean ε₂, smoothed by 0.1 eV, has peaks of 8.6 at 7.1 eV, 4.7 at 10.3 eV and 4.0 at 11.2 eV.", "The onsets share the error of HSE06's gap. In our tests on crystals other than halides to which it gave 4 to 6 eV, HSE06 missed 14 measured band gaps by 0.4 eV on average, nearly always too narrow, and 28 edges of absorption by as much, either way."]}, "run_times": {"this_property": ["HSE06 single point with band energies (10 atoms, 4×4×4 k-mesh, bands at 1 k-point): 11 s on 16 vCPUs (AMD EPYC).", "r²SCAN single point with independent-particle optics (10 atoms, 5×5×5 k-mesh, 87 bands, k·p interpolation between the k-points): 26 s on 4 vCPUs (AMD EPYC).", "r²SCAN single point with independent-particle optics (10 atoms, 5×5×5 k-mesh, 1 k-point for the optics, 35 empty bands): 9 s on 4 vCPUs (AMD EPYC).", "Together these used 5.3 vCPU-minutes."]}}